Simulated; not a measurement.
{"series": "The ions of TiHₙF2, in the gas", "what_changes": "the number of H ligands, n", "about": "These values are gathered from the members' own records, and the series may have further members that aren't given here. A pair of members is compared in the methods that have both. The methods disagree on it if two put it in opposite orders, each by more than any stated margin, and it's otherwise too close to tell if one is within that margin. Signs are counted likewise. A percentage is null where the mean size is within the margin. Agreement between methods doesn't show that they're right.", "quantities": [{"quantity": "the vertical ionisation energy, in eV", "methods_and_checks": ["Single points in PySCF, in a triple-zeta basis with diffuse functions (quadruple zeta for CCSD(T)), on ωB97X-D3(BJ) structures, with a shared spin–orbit shift and, unless the value is vertical, zero-point energy. A member may never have been made. The check that follows covers only the members that are marked as within it. On 24 measured vertical ionisation energies of transition metals' compounds (d⁰ and d¹⁰ halides and oxides, metallocenes and two carbonyls), ωB97M-V is off by a mean of 0.22 eV (2.3%), which passes the limit of 5% that was set beforehand, as do its trends."], "members": [{"member": "TiF2", "note": "It's within the check.", "ωB97M-V": 8.05, "PBE0-D3(BJ)": 8.13, "r²SCAN-D4": 8.08, "B2GP-PLYP-D3(BJ)": 8.08, "CCSD(T)": 8.08}, {"member": "TiHF2", "ωB97M-V": 9.46, "PBE0-D3(BJ)": 9.41, "r²SCAN-D4": 9.12, "B2GP-PLYP-D3(BJ)": 9.4, "CCSD(T)": 9.36}, {"member": "TiH2F2", "ωB97M-V": 12.08, "PBE0-D3(BJ)": 11.86, "r²SCAN-D4": 11.68, "B2GP-PLYP-D3(BJ)": 11.97, "CCSD(T)": 11.96}], "agreement": {"margin": 0.05, "all methods": {"on_each_member's_sign": {"agree": 3, "disagree": 0}, "on_each_pair's_order": {"agree": 3, "disagree": 0}}, "PBE0-D3(BJ) against ωB97M-V": {"on_each_member's_sign": {"agree": 3, "disagree": 0}, "on_each_pair's_order": {"agree": 3, "disagree": 0}, "mean_difference": -0.0633, "mean_absolute_difference_as_percent_of_the_mean_size": 1.2, "mean_absolute_difference_in_changes_between_members_as_percent_of_their_mean_size": 7.4}, "r²SCAN-D4 against ωB97M-V": {"on_each_member's_sign": {"agree": 3, "disagree": 0}, "on_each_pair's_order": {"agree": 3, "disagree": 0}, "mean_difference": -0.237, "mean_absolute_difference_as_percent_of_the_mean_size": 2.6, "mean_absolute_difference_in_changes_between_members_as_percent_of_their_mean_size": 10.7}, "B2GP-PLYP-D3(BJ) against ωB97M-V": {"on_each_member's_sign": {"agree": 3, "disagree": 0}, "on_each_pair's_order": {"agree": 3, "disagree": 0}, "mean_difference": -0.0467, "mean_absolute_difference_as_percent_of_the_mean_size": 0.7, "mean_absolute_difference_in_changes_between_members_as_percent_of_their_mean_size": 3.5}, "CCSD(T) against ωB97M-V": {"on_each_member's_sign": {"agree": 3, "disagree": 0}, "on_each_pair's_order": {"agree": 3, "disagree": 0}, "mean_difference": -0.0633, "mean_absolute_difference_as_percent_of_the_mean_size": 0.8, "mean_absolute_difference_in_changes_between_members_as_percent_of_their_mean_size": 3.7}}}, {"quantity": "the adiabatic ionisation energy, in eV", "methods_and_checks": ["Single points in PySCF, in a triple-zeta basis with diffuse functions (quadruple zeta for CCSD(T)), on ωB97X-D3(BJ) structures, with a shared spin–orbit shift and, unless the value is vertical, zero-point energy. A member may never have been made. Each ion has the lowest form that any start reached. Other isomers weren't searched for, and may lie lower. The check that follows covers only the members that are marked as within it. On 23 measured adiabatic ionisation energies of transition metals' compounds (small oxides, carbonyls, Cp compounds and three monofluorides), ωB97M-V is off by a mean of 0.22 eV (2.9%), which passes the limit of 5% that was set beforehand, as do its trends."], "members": [{"member": "TiF2", "ωB97M-V": 7.85, "PBE0-D3(BJ)": 7.89, "r²SCAN-D4": 7.87, "B2GP-PLYP-D3(BJ)": 7.89, "CCSD(T)": 7.88}, {"member": "TiHF2", "ωB97M-V": 9.05, "PBE0-D3(BJ)": 8.98, "r²SCAN-D4": 8.72, "B2GP-PLYP-D3(BJ)": 8.99, "CCSD(T)": 8.96}, {"member": "TiH2F2", "note": "TiH2F2⁺ has 1 new H–H contact at a bonding distance (0.77 Å). So this value isn't comparable with an intact ion's.", "ωB97M-V": 8.06, "PBE0-D3(BJ)": 8.04, "r²SCAN-D4": 8.23, "B2GP-PLYP-D3(BJ)": 8.03, "CCSD(T)": 8.18}], "agreement": {"margin": 0.05, "all methods": {"on_each_member's_sign": {"agree": 3, "disagree": 0}, "on_each_pair's_order": {"agree": 3, "disagree": 0}}, "PBE0-D3(BJ) against ωB97M-V": {"on_each_member's_sign": {"agree": 3, "disagree": 0}, "on_each_pair's_order": {"agree": 3, "disagree": 0}, "mean_difference": -0.0167, "mean_absolute_difference_as_percent_of_the_mean_size": 0.5, "mean_absolute_difference_in_changes_between_members_as_percent_of_their_mean_size": 9.2}, "r²SCAN-D4 against ωB97M-V": {"on_each_member's_sign": {"agree": 3, "disagree": 0}, "on_each_pair's_order": {"agree": 3, "disagree": 0}, "mean_difference": -0.0467, "mean_absolute_difference_as_percent_of_the_mean_size": 2.1, "mean_absolute_difference_in_changes_between_members_as_percent_of_their_mean_size": 41.7}, "B2GP-PLYP-D3(BJ) against ωB97M-V": {"on_each_member's_sign": {"agree": 3, "disagree": 0}, "on_each_pair's_order": {"agree": 3, "disagree": 0}, "mean_difference": -0.0167, "mean_absolute_difference_as_percent_of_the_mean_size": 0.5, "mean_absolute_difference_in_changes_between_members_as_percent_of_their_mean_size": 8.3}, "CCSD(T) against ωB97M-V": {"on_each_member's_sign": {"agree": 3, "disagree": 0}, "on_each_pair's_order": {"agree": 3, "disagree": 0}, "mean_difference": 0.02, "mean_absolute_difference_as_percent_of_the_mean_size": 1.0, "mean_absolute_difference_in_changes_between_members_as_percent_of_their_mean_size": 17.5}}}, {"quantity": "the adiabatic electron affinity, in eV", "methods_and_checks": ["Single points in PySCF, in a triple-zeta basis with diffuse functions (quadruple zeta for CCSD(T)), on ωB97X-D3(BJ) structures, with a shared spin–orbit shift and, unless the value is vertical, zero-point energy. A member may never have been made. Each ion has the lowest form that any start reached. Other isomers weren't searched for, and may lie lower. The check that follows covers only the members that are marked as within it. On 36 measured adiabatic electron affinities of transition metals' compounds (mostly oxides and carbonyls, with only two halides), ωB97M-V is off by a mean of 0.20 eV (9.8%), which passes the limit of 12% that was set beforehand, as do its trends."], "members": [{"member": "TiF2", "ωB97M-V": 1.07, "PBE0-D3(BJ)": 0.84, "r²SCAN-D4": 0.83, "B2GP-PLYP-D3(BJ)": 0.99, "CCSD(T)": 1.1}, {"member": "TiHF2", "ωB97M-V": 1.14, "PBE0-D3(BJ)": 1.15, "r²SCAN-D4": 1.06, "B2GP-PLYP-D3(BJ)": 1.06, "CCSD(T)": 1.07}, {"member": "TiH2F2", "ωB97M-V": 1.83, "PBE0-D3(BJ)": 1.74, "r²SCAN-D4": 1.5, "B2GP-PLYP-D3(BJ)": 1.7, "CCSD(T)": 1.74}], "agreement": {"margin": 0.05, "all methods": {"on_each_member's_sign": {"agree": 3, "disagree": 0}, "on_each_pair's_order": {"agree": 2, "disagree": 0, "too_close_to_tell": 1}}, "PBE0-D3(BJ) against ωB97M-V": {"on_each_member's_sign": {"agree": 3, "disagree": 0}, "on_each_pair's_order": {"agree": 3, "disagree": 0}, "mean_difference": -0.103, "mean_absolute_difference_as_percent_of_the_mean_size": 8.2, "mean_absolute_difference_in_changes_between_members_as_percent_of_their_mean_size": 31.6}, "r²SCAN-D4 against ωB97M-V": {"on_each_member's_sign": {"agree": 3, "disagree": 0}, "on_each_pair's_order": {"agree": 3, "disagree": 0}, "mean_difference": -0.217, "mean_absolute_difference_as_percent_of_the_mean_size": 16.1, "mean_absolute_difference_in_changes_between_members_as_percent_of_their_mean_size": 32.9}, "B2GP-PLYP-D3(BJ) against ωB97M-V": {"on_each_member's_sign": {"agree": 3, "disagree": 0}, "on_each_pair's_order": {"agree": 3, "disagree": 0}, "mean_difference": -0.0967, "mean_absolute_difference_as_percent_of_the_mean_size": 7.2, "mean_absolute_difference_in_changes_between_members_as_percent_of_their_mean_size": 6.6}, "CCSD(T) against ωB97M-V": {"on_each_member's_sign": {"agree": 3, "disagree": 0}, "on_each_pair's_order": {"agree": 2, "disagree": 0, "too_close_to_tell": 1}, "mean_difference": -0.0433, "mean_absolute_difference_as_percent_of_the_mean_size": 4.7, "mean_absolute_difference_in_changes_between_members_as_percent_of_their_mean_size": 15.8}}}, {"quantity": "the peak of the total cross section for ionisation by electrons, in Å²", "methods_and_checks": ["The binary-encounter-Bethe (BEB) model, on PySCF's Hartree–Fock orbitals with its threshold moved to DFT's ionisation energy, or on G₀W₀'s levels from ωB97X-D3(BJ). Both have core potentials beyond Ne. On 1 measured peak cross section of a transition metal's compound, BEB on Hartree–Fock's levels is off by 0.30 Å² (2.0%), but that is too few to judge."], "members": [{"member": "TiF2", "BEB on Hartree–Fock's levels": 5.23, "BEB on G₀W₀'s levels": 6.34}, {"member": "TiHF2", "BEB on Hartree–Fock's levels": 5.51, "BEB on G₀W₀'s levels": 6.37}, {"member": "TiH2F2", "BEB on Hartree–Fock's levels": 5.65, "BEB on G₀W₀'s levels": 6.57}], "agreement": {"BEB on G₀W₀'s levels against BEB on Hartree–Fock's levels": {"on_each_member's_sign": {"agree": 3, "disagree": 0}, "on_each_pair's_order": {"agree": 3, "disagree": 0}, "mean_difference": 0.963, "mean_absolute_difference_as_percent_of_the_mean_size": 17.6, "mean_absolute_difference_in_changes_between_members_as_percent_of_their_mean_size": 59.5}}}, {"quantity": "the mean static electronic polarisability, in Å³", "methods_and_checks": ["ωB97M-V without its VV10 term, in PySCF, with all electrons in x2c-TZVPPall and diffuse functions. The polarisability is the electronic part alone, from the dipole in small static fields. The check that follows covers only the members that are marked as within it. On 16 measured polarisabilities (of hydrides, halides, three metallocenes and OsO4), ωB97M-V is off by a mean of 0.31 Å³ (3.6%), which passes the limit of 6% that was set beforehand, as do its trends."], "members": [{"member": "TiF2", "ωB97M-V": 7.92}, {"member": "TiHF2", "ωB97M-V": 5.64}, {"member": "TiH2F2", "ωB97M-V": 5.83}]}]}